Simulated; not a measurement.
{"formula": "BaSm2PtO5", "space_group": "P4/mbm", "property": "refractive index and optical absorption", "method": {"name": "r²SCAN by independent particles, moved to HSE06's gap, without excitons, local fields, phonons or spin–orbit coupling", "program": "our DFT code"}, "notes": ["If p, d or f levels of Pt form a band edge, spin–orbit coupling mixes them, which can brighten a weak or forbidden transition, though not one that parity forbids, and can shrink the spread between polarisations. The 4f electrons of Sm are held in the core, so every transition from or to them is missing, and the real crystal can absorb light below these onsets.", "If this gap lies between the filled and the empty d levels of Pt, excitations within that shell can absorb light far below it.", "The onsets share the error of HSE06's gap. We have no test on such crystals, and in our tests on nine compounds of Pd, Pt or Ir without moments, none an oxide, fluoride or chloride, HSE06 missed the measured gap by 0.3 eV on average, either way.", "The remaining notes are on the crystal's structure and ground state.", "Sm is calculated as trivalent, with its 4f electrons held in the core, so their moment and levels are left out. Its PAW file is pslibrary's, regenerated with an added f projector that was set by agreement with VASP.", "Sm's empty 4f level may really lie below the conduction band, and narrow the gap.", "The gap in r²SCAN is usually too narrow, unless a real 4f level lies inside it.", "With spin–orbit coupling a gap in r²SCAN is usually too narrow, so it needn't be nearer the real one than the gap without.", "The ground state's values with spin–orbit coupling are our DFT code's without it, plus the changes that VASP finds in r²SCAN, since our DFT code can't add it with our PAW files that hold 4f electrons in the core."], "caution": "Some of these results are doubtful; see the notes after them.", "values": {"refractive_index_at_long_wavelengths": 2.21, "electronic_permittivity": 4.89, "refractive_index_at_589_nm": 2.28, "refractive_index_at_589_nm_by_polarisation": {"across c": 2.26, "along c": 2.31}, "birefringence_at_long_wavelengths": 0.04, "birefringence_at_589_nm": 0.049, "abbe_number": 26, "onset_of_direct_absorption_at_1_per_μm_eV": 4.01, "onset_above_band_gap_eV": 0.12, "onset_of_direct_absorption_at_10_per_μm_eV": 4.33, "direct_absorption_at_589_nm_per_μm": 0, "efficiency_of_an_ideal_solar_cell_0.5_μm_thick_by_direct_absorption_percent": 0.0}, "structure": {"cell": {"a": 6.683, "c": 5.915}, "sites": [["Ba", "2a", 0, 0, 0], ["Sm", "4h", 0.1734, 0.6734, 0.5], ["Pt", "2d", 0, 0.5, 0], ["O", "2b", 0, 0, 0.5], ["O", "8k", 0.3603, 0.8603, 0.256]], "relaxed_in": "r²SCAN", "starting_structure": "a measured one from the Crystallography Open Database"}, "ground_state": {"method": "r²SCAN", "program": "our DFT code", "energy_above_hull_meV_per_atom": 0, "magnetic_order_without_4f_moments": "none"}, "notes_on_the_results": {"notes": ["Every transition is moved up by 0.92 eV, which makes the least direct gap 4.01 eV, as in HSE06. The band gap in HSE06 is 3.89 eV, and without phonons nothing is absorbed between the two.", "The transition across r²SCAN's least direct gap, at M, is weak: its Kane energy 2|p|²/m is 0.78 eV, as a mean over polarisations (0.00 across c and 2.3 along c). Several states lie at each end, and the Kane energy is summed over those at one end. The first transition at that point whose mean Kane energy is 1 eV or more lies 0.18 eV higher.", "Some polarisation reaches 1 per μm at 4.01 eV, and at 4.19 eV all of them do, a spread of 0.18 eV. By axis, it is first reached at 4.19 eV across c and 4.01 eV along c.", "Up to 11 eV, the mean ε₂, smoothed, has peaks of 2.0 at 5.0 eV, 4.3 at 5.8 eV, 6.6 at 6.8 eV and 6.3 at 8.7 eV.", "Spin–orbit coupling, which is left out, narrows the least direct gap by an estimated 0.15 eV, and may move the onsets by as much.", "The remaining notes are on the crystal's structure and ground state.", "The ground state's band edges weren't searched for again with spin–orbit coupling, so its gap with that may be too wide."], "on_the_method": {"known_error": "We have no test with 4f electrons held in the core, and in our tests on 54 other crystals with direct gaps over 1.2 eV, it missed the refractive index measured below the gap by 3% on average."}}, "run_times": {"this_property": ["Our DFT code, HSE06 single point with band energies (18 atoms, 36 k-points, bands at 6 k-points): 2.2 min on 16 vCPUs (AMD EPYC).", "Our DFT code, r²SCAN single point with independent-particle optics, 2 runs (18 atoms, 72 k-points): 20 s (1 k-point for the optics, 70 empty bands) and 5.6 min (96 empty bands) on 4 vCPUs (AMD EPYC).", "Together these used 58 vCPU-minutes."]}}